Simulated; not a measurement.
{"material": "W on Ga₂AsP(110)", "family": "semiconductors under one contact", "design": {"semiconductor": "Ga2AsP", "face": "(110)", "contact": "W"}, "name": "W on Ga₂AsP(110)", "semiconductor": "Ga2AsP", "semiconductor_face": "(110)", "contact": "W", "contact_structure": "bcc", "contact_space_group": "Im-3m", "spin": "none, so any magnetic order is left out", "terminating_element": null, "segregated_element": null, "method": "Periodic cells of alternating semiconductor and contact, each with two interfaces and its own orientation of the contact, which takes the strain. The learned potential PET-MAD chose each cell's endings and arrangement. Our DFT code then relaxed all but the semiconductor's middle in r²SCAN (PAW, 480 eV). A barrier joins r²SCAN's Fermi level to the bulk's HSE06 band edges through the electrostatic potential in that middle, with spin–orbit coupling in the valence edge. It and the interface energy are means of the cell's two interfaces. The interface energy is against the bulk semiconductor and the strained contact, whose strain energy is the learned potential's, at the chemical potentials given, which are in the middle of any range that is left free, and against the pure element for any added atoms. That with no reservoir has each cell at the potentials that favour it least, of those that the two crystals allow with the difference between the two mixed elements held as given. A relaxation has settled once its forces are under 0.12 eV/Å and the next step promises under 0.03 eV, or once they are under 0.35 eV/Å and two steps have gained under 0.03 eV.", "check_against_measurements": {"summary": "The calculated electron barriers were compared with 84 published values, for cleanly laid metals and a few silicides on 16 semiconductors, and their difference between two semiconductors under one contact was 0.42 eV off (root mean square), or 0.38 eV without two partly finished cases. Diamond, SiC, GaN and ZnO were then set aside, as their barriers had been 0.6 to 1.2 eV off in separate checks of changing the contact, and on the other eleven it was 0.30 eV off, against 0.58 eV for predicting none, with barriers that were 0.16 eV too low on average, and nearly 0.4 eV on ZnS, ZnTe and CdTe. The difference between two contacts on one III–V crystal was worse than predicting none, and so was that between two nitrides or other such compounds on Si or Ge. On Ge, counting a later comparison, six of the seven contacts that were calculated under 0.35 eV measure 0.49 to 0.60. The ordered alloys, InAs, GaSb, AlSb, AlP, BP, BAs, BeTe, CdSe, the polar faces of CdS, compound contacts on any of these but Si and Ge, hole barriers, interface energies and the effect of changing the face are unchecked.", "properties": {"electron barrier": {"bar": "missed, with an error in a change of 0.42 eV, against a bar of 0.40 and 1.50 for predicting no change, once two partly finished cases are counted", "least_change_taken_as_resolved": "0.45 eV"}}, "failed": {"a barrier's change between two contacts on one III–V crystal": "an error in a change of 0.22 eV, against a bar of 0.40 and 0.17 for predicting no change", "a barrier's change between two nitrides or other such compounds on Si or Ge": "an error in a change of 0.36 eV, against a bar of 0.40 and 0.26 for predicting no change"}}, "notes": ["with one cell, the barrier is that of the arrangement found, and another search could give a different one", "arsenic's chemical potential is against its layers as r²SCAN relaxed them, which lie much further apart than in grey arsenic", "every interface is clean and at 0 K; the search lets the outer 3 to 4 Å of each crystal mix, which for a reactive metal can take up most or all of the contact, as that may be only 11 Å thick", "the search is short and can miss the lowest arrangement, and the barriers have no image lowering or band bending", "the k-mesh is shifted to leave out the zone's centre, so states at a band's very edge aren't sampled; a negative barrier means that the Fermi level lies in the band, and its size is rough", "VASP supplied the band edges' small steps from the k-mesh to the true extrema, and the spin–orbit shift", "the two mixed elements' chemical potentials differ as the energies of formation of GaAs and GaP do, or as nearly as the contact allows", "Ga₂AsP is an ordered crystal, which stands for the alloy with equal parts"], "electron_barrier_eV": 0.75, "hole_barrier_eV": 1.06, "hse06_band_gap_eV": 1.81, "interface_energy_J_per_m2": 1.77, "interface_energy_with_no_reservoir_J_per_m2": 1.77, "values_are": "means over the cells", "cells_without_a_result": 0, "barrier_standard_error_eV": 0.14, "barrier_standard_error_is": "from the 0.14 eV by which such a contact's cells usually scatter", "chemical_potentials_against_the_elements_eV": {"Ga": -0.44, "As": -0.44, "P": -0.59, "W": 0.0}, "cells": [{"contact_face": "(110)", "contact_strains_percent": [1.3, 1.3], "area_angstrom2": 43.7, "formula": "As14Ga30P16W36", "electron_barrier_eV": 0.75, "hole_barrier_eV": 1.06, "interface_energy_J_per_m2": 1.77, "k_mesh": [6, 4, 1], "largest_force_eV_per_angstrom": 0.022, "relaxation_settled": true, "thickest_mixed_layer_angstrom": 0.0, "contact_atoms": 36, "contact_atoms_over_3.6_angstrom_from_the_semiconductors": 24, "structure_from_the_learned_potential": {"lattice_angstrom": [[0.0, 5.561, 0.0], [-7.861, 0.0, 0.0], [-1.334, -1.866, 42.931]], "species": ["W", "W", "W", "W", "W", "W", "W", "W", "W", "W", "W", "W", "P", "P", "Ga", "Ga", "Ga", "Ga", "As", "As", "P", "P", "Ga", "Ga", "Ga", "Ga", "As", "As", "Ga", "P", "Ga", "P", "As", "Ga", "As", "Ga", "Ga", "P", "Ga", "P", "As", "Ga", "As", "Ga", "Ga", "P", "Ga", "P", "As", "Ga", "As", "Ga", "Ga", "P", "Ga", "P", "As", "As", "Ga", "Ga", "Ga", "Ga", "P", "P", "As", "As", "Ga", "Ga", "Ga", "Ga", "P", "P", "W", "W", "W", "W", "W", "W", "W", "W", "W", "W", "W", "W", "W", "W", "W", "W", "W", "W", "W", "W", "W", "W", "W", "W"], "cartesian_positions_angstrom": [[-0.328, 4.492, -18.156], [-5.56, 2.585, -18.153], [-2.932, 0.761, -18.133], [-2.942, 3.534, -18.128], [-0.319, 1.691, -18.131], [-5.552, 5.402, -18.129], [-4.296, 4.391, -16.015], [-6.857, 3.527, -15.978], [-1.601, 2.696, -15.952], [-6.862, 0.732, -15.915], [-1.647, 5.433, -15.884], [-4.202, 1.639, -15.807], [-5.907, 2.208, -14.162], [-2.298, 1.647, -13.932], [-0.066, 4.795, -13.953], [-3.471, 5.241, -13.794], [-5.88, 2.748, -11.843], [-1.978, 2.667, -11.75], [-3.901, 4.17, -11.718], [-0.019, 4.097, -11.697], [-5.875, 1.38, -9.886], [-1.965, 1.364, -9.797], [-7.856, 5.627, -9.799], [-3.918, 5.609, -9.766], [-5.895, 2.721, -7.884], [-1.954, 2.743, -7.847], [-7.846, 4.168, -7.862], [-3.933, 4.152, -7.843], [-3.932, 0.048, -5.883], [-5.896, 1.39, -5.915], [0.005, 0.044, -5.886], [-1.962, 1.386, -5.903], [-3.93, 4.171, -3.931], [-5.896, 2.732, -3.931], [0.0, 4.171, -3.931], [-1.965, 2.732, -3.931], [-3.93, 0.049, -1.965], [-5.896, 1.39, -1.965], [0.0, 0.049, -1.965], [-1.965, 1.39, -1.965], [-3.93, 4.171, 0.0], [-5.896, 2.732, 0.0], [0.0, 4.171, 0.0], [-1.965, 2.732, 0.0], [-3.93, 0.049, 1.965], [-5.896, 1.39, 1.965], [0.0, 0.049, 1.965], [-1.965, 1.39, 1.965], [-3.93, 4.171, 3.931], [-5.896, 2.732, 3.931], [0.0, 4.171, 3.931], [-1.965, 2.732, 3.931], [-3.938, 0.045, 5.885], [-5.901, 1.387, 5.913], [0.0, 0.042, 5.888], [-1.967, 1.383, 5.901], [-3.944, 4.15, 7.847], [-7.856, 4.166, 7.865], [-1.964, 2.74, 7.846], [-5.906, 2.718, 7.883], [-3.934, 5.607, 9.769], [-0.01, 5.623, 9.802], [-1.98, 1.36, 9.793], [-5.89, 1.377, 9.885], [-0.037, 4.085, 11.698], [-3.917, 4.161, 11.719], [-1.995, 2.656, 11.749], [-5.897, 2.74, 11.846], [-3.484, 5.233, 13.795], [-0.084, 4.792, 13.952], [-2.317, 1.64, 13.935], [-5.923, 2.206, 14.166], [-4.223, 1.629, 15.808], [-1.667, 5.425, 15.889], [-6.882, 0.727, 15.92], [-1.618, 2.689, 15.956], [-6.878, 3.519, 15.981], [-4.317, 4.384, 16.016], [-5.572, 5.393, 18.132], [-2.963, 3.526, 18.13], [-0.34, 1.682, 18.133], [-2.951, 0.752, 18.137], [-5.58, 2.576, 18.156], [-0.348, 4.484, 18.16], [-4.272, 4.456, 20.36], [-4.268, 1.675, 20.352], [-6.889, 0.75, 20.358], [-1.654, 5.388, 20.35], [-6.891, 3.532, 20.356], [-1.65, 2.607, 20.356], [-5.579, 5.38, 22.582], [-5.584, 2.599, 22.576], [-0.341, 1.678, 22.578], [-2.961, 0.752, 22.578], [-0.341, 4.459, 22.578], [-2.965, 3.533, 22.587]]}, "structure_relaxed_in_r2scan": {"lattice_angstrom": [[0.0, 5.561, 0.0], [-7.861, 0.0, 0.0], [-1.318, -1.866, 42.975]], "species": ["W", "W", "W", "W", "W", "W", "W", "W", "W", "W", "W", "W", "P", "P", "Ga", "Ga", "Ga", "Ga", "As", "As", "P", "P", "Ga", "Ga", "Ga", "Ga", "As", "As", "Ga", "P", "Ga", "P", "As", "Ga", "As", "Ga", "Ga", "P", "Ga", "P", "As", "Ga", "As", "Ga", "Ga", "P", "Ga", "P", "As", "Ga", "As", "Ga", "Ga", "P", "Ga", "P", "As", "As", "Ga", "Ga", "Ga", "Ga", "P", "P", "As", "As", "Ga", "Ga", "Ga", "Ga", "P", "P", "W", "W", "W", "W", "W", "W", "W", "W", "W", "W", "W", "W", "W", "W", "W", "W", "W", "W", "W", "W", "W", "W", "W", "W"], "cartesian_positions_angstrom": [[-0.337, 4.516, -18.168], [-5.569, 2.614, -18.171], [-2.942, 0.782, -18.146], [-2.945, 3.556, -18.132], [-0.324, 1.723, -18.15], [-5.562, 5.426, -18.146], [-4.309, 4.419, -15.999], [-6.863, 3.546, -15.987], [-1.6, 2.754, -15.941], [-6.87, 0.759, -15.936], [-1.656, 5.488, -15.913], [-4.221, 1.659, -15.836], [-5.937, 2.231, -14.175], [-2.318, 1.676, -13.939], [-0.023, 4.839, -13.991], [-3.434, 5.241, -13.815], [-5.893, 2.772, -11.848], [-1.99, 2.673, -11.754], [-3.906, 4.185, -11.726], [-0.043, 4.128, -11.732], [-5.885, 1.393, -9.882], [-1.968, 1.371, -9.787], [-7.859, 5.629, -9.824], [-3.926, 5.622, -9.783], [-5.899, 2.722, -7.887], [-1.959, 2.747, -7.85], [-7.85, 4.176, -7.866], [-3.94, 4.161, -7.847], [-3.933, 0.05, -5.892], [-5.897, 1.393, -5.907], [0.005, 0.047, -5.896], [-1.962, 1.39, -5.896], [-3.93, 4.171, -3.931], [-5.896, 2.732, -3.931], [0.0, 4.171, -3.931], [-1.965, 2.732, -3.931], [-3.93, 0.049, -1.965], [-5.896, 1.39, -1.965], [0.0, 0.049, -1.965], [-1.965, 1.39, -1.965], [-3.93, 4.171, 0.0], [-5.896, 2.732, 0.0], [0.0, 4.171, 0.0], [-1.965, 2.732, 0.0], [-3.93, 0.049, 1.965], [-5.896, 1.39, 1.965], [0.0, 0.049, 1.965], [-1.965, 1.39, 1.965], [-3.93, 4.171, 3.931], [-5.896, 2.732, 3.931], [0.0, 4.171, 3.931], [-1.965, 2.732, 3.931], [-3.936, 0.049, 5.892], [-5.899, 1.391, 5.906], [0.002, 0.045, 5.896], [-1.965, 1.389, 5.895], [-3.944, 4.158, 7.846], [-7.854, 4.173, 7.866], [-1.963, 2.744, 7.85], [-5.903, 2.719, 7.886], [-3.932, 5.618, 9.783], [-0.004, 5.624, 9.824], [-1.974, 1.367, 9.786], [-5.891, 1.389, 9.882], [-0.052, 4.122, 11.731], [-3.914, 4.178, 11.724], [-1.998, 2.666, 11.754], [-5.902, 2.766, 11.848], [-3.443, 5.228, 13.815], [-0.029, 4.83, 13.992], [-2.332, 1.666, 13.937], [-5.951, 2.223, 14.175], [-4.234, 1.652, 15.837], [-1.668, 5.479, 15.912], [-6.883, 0.75, 15.936], [-1.611, 2.745, 15.938], [-6.875, 3.537, 15.987], [-4.321, 4.409, 15.999], [-5.573, 5.416, 18.146], [-2.954, 3.548, 18.13], [-0.336, 1.713, 18.149], [-2.952, 0.774, 18.143], [-5.582, 2.604, 18.174], [-0.349, 4.507, 18.168], [-4.27, 4.478, 20.375], [-4.261, 1.699, 20.371], [-6.892, 0.773, 20.376], [-1.652, 5.408, 20.372], [-6.884, 3.559, 20.372], [-1.648, 2.631, 20.367], [-5.572, 5.404, 22.602], [-5.58, 2.622, 22.599], [-0.334, 1.705, 22.597], [-2.959, 0.778, 22.606], [-0.342, 4.48, 22.598], [-2.96, 3.554, 22.608]]}}], "run_times": ["r²SCAN relaxation in our DFT code (96 atoms): 238 s on 16 vCPUs (Intel Xeon).", "r²SCAN single point in our DFT code (96 atoms): 575 s on 16 vCPUs (AMD EPYC).", "structure search with the learned potential PET-MAD, 2 runs (96 to 140 atoms): 302 to 410 s each on 16 vCPUs (AMD EPYC)."]}